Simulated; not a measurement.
{"formula": "La2Mg4NiCu", "space_group": "Amm2", "property": "plasma frequency and Fermi velocity", "method": {"name": "r²SCAN", "program": "The DFT code and BoltzTraP2 26.3.1", "known_error": "In our tests on 28 metals, its plasma frequencies missed the measured ones by 13% in the median and were mostly too high, most of all in the magnets Fe and FeSn, at 1.7 and 2.6 times the measured."}, "notes": ["BoltzTraP2 interpolated the bands from 1328 irreducible k-points. The sums over the Fermi surface are at 300 K, without spin–orbit coupling. The plasma frequency is Drude's, unscreened. All electrons are taken to have one mean free path λ, which isn't calculated. Correlations that make electrons heavier are left out."], "values": {"plasma_frequency_eV": 2.93, "rms_fermi_velocity_1e5_m_per_s": 3.99, "resistivity_times_mean_free_path_1e-16_ohm_m2": 24.4, "lowest_plasma_frequency_eV": 2.27, "highest_plasma_frequency_eV": 3.67, "resistivity_times_mean_free_path_along_best_axis_1e-16_ohm_m2": 16.4, "resistivity_times_mean_free_path_along_worst_axis_1e-16_ohm_m2": 37.4}, "structure": {"cell": {"a": 8.126, "b": 4.45, "c": 10.114}, "sites": [["La", "2a", 0, 0, 0], ["La", "2b", 0.5, 0, 0.1042], ["Mg", "4c", 0.1909, 0, 0.7071], ["Mg", "4c", 0.3005, 0, 0.3933], ["Ni", "2a", 0, 0, 0.265], ["Cu", "2b", 0.5, 0, 0.8185]], "relaxed_in": "r²SCAN", "starting_structure": "a calculated one from the Open Quantum Materials Database"}, "ground_state": {"method": "r²SCAN", "program": "dft", "energy_above_hull_meV_per_atom": 0, "magnetic_order": "none"}, "notes_on_the_results": {"notes": ["The plasma frequency is 3.67 eV along b, 2.66 along a and 2.27 along c, with a root mean square of 2.93. On their own k-mesh, these sums have 0.47 states per eV and atom at the Fermi level.", "The resistivity times λ is 16.4 × 10⁻¹⁶ Ω m² along b, 28.3 along a and 37.4 along c, with a harmonic mean of 24.4."]}, "run_times": {"this_property": ["r²SCAN single point with band energies (8 atoms, 240 k-points, bands at 90 k-points): 37 s on 4 vCPUs (AMD EPYC).", "r²SCAN single point with band energies, 6 runs (8 atoms, 240 k-points): from 14 s (bands at 200 k-points) to 53 s (bands at 1,328 k-points) on 16 vCPUs (AMD EPYC), summing to 2.8 min.", "BoltzTraP2, band interpolation and Boltzmann transport, 4 runs (8 atoms, 6 bands): from 3 s (90 irreducible k-points) to 9 s (1,328 irreducible k-points) on 4 vCPUs (Intel Xeon), summing to 20 s.", "Together these used 48 vCPU-minutes."]}}